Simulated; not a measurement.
{"formula": "Cu6Zn3Sn3Se4S8", "space_group": "Cm", "property": "point defect", "of": {"defect": "F on Se's site", "site": ["Se", "2a", 0.2189, 0, 0.4168]}, "method": {"name": "HSE06 supercell at one k-point, with the atoms held where r²SCAN left them after a search in PBEsol, and corrected for its size", "program": "VASP 6.6.1, with our DFT code for the band gap and the permittivities, our DFT code for the step to the valence-band top, and pydefect 0.10.1 for the correction", "known_error": "Twenty donors' levels were 0.13 eV from measured ones on average, but the eight deeper than 0.1 eV were 0.3 off and the worst 1.2. Any check of this hybrid's levels against measurement, here or in the notes, used r²SCAN's step from the supercell's highest filled level to the valence-band top. None was repeated with the hybrid's own step, which is used here. That step is calculated in our DFT code, and is taken to be the same in VASP."}, "notes": ["Only the nearest neighbours are listed, so longer bonds may be left out.", "The remaining notes are on the crystal's structure and ground state.", "r²SCAN puts Cu's and Ag's filled d levels too high, so such a compound's gap is typically 0.6 to 1.1 eV too narrow, and can close."], "caution": "Some of these results are doubtful; see the notes after them.", "values": {"host_band_gap_eV": 0.93, "stable_charges": [1, -1], "transition_levels": [{"charges": "+1/-1", "above_valence_band_eV": 0.7, "below_conduction_band_eV": 0.22}]}, "structure": {"cell": {"a": 7.799, "b": 7.742, "c": 17.033, "beta": 103.3}, "sites": [["Cu", "4b", 0, 0.2345, 0], ["Cu", "4b", 0.1628, 0.2498, 0.3289], ["Cu", "4b", 0.3354, 0.2361, 0.6698], ["Zn", "2a", 0.1785, 0, 0.8422], ["Zn", "2a", 0.507, 0, 0.5133], ["Zn", "2a", 0.8412, 0, 0.1723], ["Sn", "2a", 0.0023, 0, 0.5086], ["Sn", "2a", 0.3323, 0, 0.1702], ["Sn", "2a", 0.6662, 0, 0.8401], ["Se", "2a", 0.2189, 0, 0.4168], ["Se", "2a", 0.5495, 0, 0.0791], ["Se", "2a", 0.695, 0, 0.4161], ["Se", "2a", 0.8852, 0, 0.7499], ["S", "2a", 0.0335, 0, 0.084], ["S", "2a", 0.3686, 0, 0.7529], ["S", "4b", 0.0493, 0.2551, 0.5973], ["S", "4b", 0.2141, 0.2437, 0.9275], ["S", "4b", 0.3772, 0.2565, 0.2578]], "relaxed_in": "r²SCAN", "starting_structure": "a calculated one from the Materials Project"}, "ground_state": {"method": "r²SCAN", "program": "our DFT code", "energy_above_hull_meV_per_atom": 18, "magnetic_order": "none"}, "notes_on_the_results": {"notes": ["Charges from +1 to −1 were calculated, in a supercell of 96 atoms whose images lie 11.0 Å apart. There, at one mean-value k-point, away from Γ, VASP relaxed 13 defect structures with PBEsol, and then, with r²SCAN, the best at each charge that the defect held. A relaxation stops, often at its first step in the second functional, once it is predicted to gain under 4 meV more in the first or 8 meV in the second, and that gain is counted. One that runs out of steps may have up to 50 meV left. The size correction (after Kumagai and Oba) uses a static permittivity of 10.9 to 12.0 by axis, from our DFT code's perturbation theory with r²SCAN. That functional gives this crystal a direct gap of only 0.19 eV, so the permittivity is a rough one, from a coarse k-mesh that avoids the points of high symmetry. Of three sites it is on the one that is lowest at a charge of +1, by 0.09 and 0.16 eV in PBEsol. Its other charges were started only there, and on another site its levels may differ. Of the four sites that Se has, only three were calculated.", "VASP then ran HSE06 on three of the defect's structures and on the perfect cell, with the atoms held. Those are the states that were stable in r²SCAN or might become so, and the hybrid hasn't tested any other charge. The valence-band top is the perfect cell's highest level, moved by HSE06's own step from its k-point to the true top, and the gap of 0.9 eV is HSE06's by our DFT code. These values leave out spin–orbit coupling, which hardly changes the ground state's gap. The step from the perfect cell's highest filled level to the valence-band top is 0.17 eV, by two HSE06 runs in our DFT code on r²SCAN's structures: the perfect supercell at its one k-point, and the crystal's own cell on a k-mesh. Having only one k-point shifts that level, usually downwards through the exact exchange, and counting the step from it cancels that error.", "As the Fermi level rises through the gap, the defect's charge goes from +1 to −1. (+1/−1) lies 0.70 eV above the valence-band top and 0.22 eV below the conduction-band bottom. It takes more than one electron at once (negative U), and there the charge 0 lies 0.12 eV higher.", "Counting from the valence-band top, the study from r²SCAN's energies, in the same gap, has (+1/−1) at 0.69 eV.", "At a charge of +1, it has 1 Sn at 2.06 Å and 1 Zn at 2.14 Å, where Se had 2 Cu at 2.42 Å, 1 Zn at 2.46 Å and 1 Sn at 2.55 Å (of which 2 Cu are now 3.54 Å away), and lies 0.9 Å off the site. At a charge of −1, it has 1 Zn at 1.94 Å and 1 Cu at 2.22 Å, where Se had 2 Cu at 2.42 Å, 1 Zn at 2.46 Å and 1 Sn at 2.55 Å (of which 1 Cu is now 3.10 Å away and 1 Sn is now 2.84 Å away), and lies 0.9 Å off the site.", "Not every starting structure settled in the search for a distortion that traps an electron at a charge of +1, so a lower state at a charge of 0 may have been missed.", "The remaining notes are on the crystal's structure and ground state.", "The ground state's band edges weren't searched for again with spin–orbit coupling, so its gap with that may be too wide."]}, "run_times": {"this_property": ["Our DFT code, r²SCAN single point (24 atoms, 24 k-points): 33 s on 4 vCPUs (AMD EPYC).", "Our DFT code, HSE06 single point with band energies, 2 runs (24 atoms, 48 k-points): 6.8 min (bands at 1 k-point) and 8.6 min (bands at 5 k-points) on 32 vCPUs (AMD EPYC).", "Our DFT code, HSE06 single point (24 atoms, 48 k-points): 6.0 min on 32 vCPUs (AMD EPYC).", "Our DFT code, r²SCAN single point with band energies (24 atoms, 48 k-points, bands at 4 k-points): 16 s on 16 vCPUs (AMD EPYC).", "Our DFT code, r²SCAN DFPT permittivity and Born charges with their ground state (24 atoms, 18 k-points): 13 min on 16 vCPUs (AMD EPYC).", "Our DFT code, r²SCAN DFPT Γ-point phonons with their ground state (24 atoms, 18 k-points): 2.9 h on 16 vCPUs (AMD EPYC).", "pydefect, finite-size charge corrections, 17 runs: 2 to 5 s each on 4 vCPUs, summing to 45 s.", "Our DFT code, HSE06 single point of the perfect supercell for the step to the valence-band top (96 atoms, 1 k-point): 79 s on 16 vCPUs (Intel Xeon).", "Our DFT code, HSE06 single point with band edges for the step to the valence-band top (24 atoms, 50 k-points): 4.0 min on 16 vCPUs (Intel Xeon).", "Its runs, timed or not, include those on the perfect crystal, and the semilocal search for the defect's structures."]}}